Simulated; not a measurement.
{"formula": "La4Co3RuSi4", "space_group": "P-4m2", "property": "magnetic moments under pressure", "method": {"name": "r²SCAN, from cells of slightly less and more volume with the shape and atoms relaxed, at 0 K", "program": "dft", "known_error": "In our tests of r²SCAN on three strongly magnetic metals, the net moment's fall with pressure was within 12% of the measured one in two of them, but three times too small in YFe₂, and in 29 crystals whose d ln m/d ln V was 1 or more, another meta-GGA found no magnetic order in half, and typically differed by a factor of two in the rest."}, "notes": ["The remaining notes are on the crystal's structure and ground state.", "r²SCAN puts the magnetic metals Cr, Fe and Co too low in energy beside many of their compounds, so one that has been made can seem unstable, most of all where that element is among its competing phases.", "r²SCAN can give a metal moments that are too large, or that the real one lacks, and can choose the wrong order."], "caution": "The crystal's structure or ground state is in some doubt; see the notes after the results.", "values": {"log_moment_slope_with_log_volume": 0.55, "hydrostatic_bulk_modulus_GPa": null}, "structure": {"cell": {"a": 4.077, "c": 14.815}, "sites": [["La", "2g", 0, 0.5, 0.1511], ["La", "2g", 0, 0.5, 0.6561], ["Co", "1a", 0, 0, 0], ["Co", "1b", 0.5, 0.5, 0], ["Co", "1c", 0.5, 0.5, 0.5], ["Ru", "1d", 0, 0, 0.5], ["Si", "2g", 0, 0.5, 0.4189], ["Si", "2g", 0, 0.5, 0.9224]], "relaxed_in": "r²SCAN", "starting_structure": "a calculated one, made by putting other elements into a structure from the Materials Project or the Crystallography Open Database and relaxing it with the learned potential PET-OMat"}, "ground_state": {"method": "r²SCAN", "program": "dft", "energy_above_hull_meV_per_atom": 6, "magnetic_order": "antiferromagnetic", "kind_of_order_is_decided_in_this_method": false}, "notes_on_the_results": {"notes": ["With 2% less and more volume (steps of 0.02 in ln V), and the shape and atoms relaxed, in the same magnetic order, the pressure changes by +0.98 and −0.77 GPa, which is a bulk modulus of 43.7 GPa. Each 1% of volume changes a by 0.07% and c by 0.86%. Since layers, chains and molecules are too easily squeezed without dispersion forces, that modulus can't be trusted, and nor can a slope per GPa, so neither counts as a result.", "The integral of the spin density's size, which is 0.18 μB per atom, changes by −0.96% when squeezed and by +1.25% when stretched, so d ln m/d ln V is 0.55.", "The remaining notes are on the crystal's structure and ground state.", "The magnetic order is undecided, since the lowest states are too close to rank with confidence.", "In its magnetic order, a distortion strains the crystal by up to 0.4%, which is averaged out in the structure that is given."]}, "run_times": {"this_property": ["r²SCAN relaxation in a fixed cell, 6 runs (24 atoms, 196 k-points, spin-polarised): from 1.8 min (2 steps) to 4.0 min (4 steps) on 16 vCPUs (AMD EPYC), summing to 17 min."]}}